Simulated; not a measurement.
{"formula": "K2CaNpF8", "space_group": "I-4m2", "property": "effective masses", "method": {"name": "r²SCAN without spin–orbit coupling or phonons, as the bare bands' conductivity masses, averaged over each edge's carriers at 300 K", "program": "The DFT code and BoltzTraP2 26.3.1"}, "notes": ["A carrier's mass is the harmonic mean over directions.", "The distance to the next band is the least at one k-point, among the states within 0.1 eV of the edge.", "A density-of-states mass is that of one band with both spins which would hold as many carriers.", "The moments are held in their order, which a real crystal may have lost at 300 K. Another order, even of nearly the same energy, can halve or double a heavy mass.", "Values are capped at 50 mₑ. A heavier mass is only rough, and the interpolation's noise can make it far too light.", "In reality an actinide's 5f bands are much changed by spin–orbit coupling and by correlation, which are left out, so the figures for any edge that is made of them are only a rough guide.", "Coordinates of k are in the reciprocal axes of the conventional cell.", "The remaining notes are on the crystal's structure and ground state.", "A partly filled 5f shell has several states in r²SCAN, and a calculation can end in one that is up to 0.1 eV per atom above the lowest, with another gap and another ranking of the magnetic orders.", "The ground state's moments on neptunium are the spins alone, without the orbital moments that spin–orbit coupling brings. The real moments on neptunium, and their order, may be quite different, or they may vanish.", "r²SCAN puts the filled 5f levels of neptunium too high and the empty ones too low, so the real gap may be much wider than r²SCAN's, as it was by 1.5 to 2 eV in our tests of three dioxides.", "With spin–orbit coupling a gap in r²SCAN is usually too narrow, so it needn't be nearer the real one than the gap without.", "r²SCAN can choose the wrong magnetic order, or give one to a crystal that really has none."], "caution": "Some of these results are doubtful; see the notes after them.", "values": {"electron_mass_mₑ": "over 50", "electron_masses_by_direction_mₑ": {"in the ab plane": "over 50", "along c": "over 50"}, "electron_density_of_states_mass_mₑ": 29, "effective_density_of_conduction_states_at_300_K_per_cm3": 4e+21, "conduction_bottom_at": "zone-boundary point k = (0, 0, 1)", "distance_to_the_next_conduction_band_of_its_spin_eV": 0.0, "distance_to_the_conduction_bottom_of_the_other_spin_eV": 1.0, "hole_mass_mₑ": "over 50", "hole_density_of_states_mass_mₑ": 34, "effective_density_of_valence_states_at_300_K_per_cm3": 4.9e+21, "valence_top_at": "zone-boundary point k = (0.5, 0.5, 0)", "distance_to_the_next_valence_band_of_its_spin_eV": 0.0, "distance_to_the_valence_top_of_the_other_spin_eV": 2.52}, "structure": {"cell": {"a": 5.832, "c": 10.968}, "sites": [["K", "2a", 0, 0, 0], ["K", "2c", 0, 0.5, 0.25], ["Ca", "2b", 0, 0, 0.5], ["Np", "2d", 0, 0.5, 0.75], ["F", "16j", 0.2114, 0.2612, 0.6289]], "relaxed_in": "r²SCAN", "starting_structure": "a calculated one from the Alexandria database"}, "ground_state": {"method": "r²SCAN", "program": "dft", "energy_above_hull_meV_per_atom": 29, "magnetic_order": "ferromagnetic", "kind_of_order_is_decided_in_this_method": false}, "notes_on_the_results": {"notes": ["Electrons, whose edge lies at the zone-boundary point k = (0, 0, 1): 120 mₑ in the ab plane and 340 along c, with a harmonic mean of 150. Their density-of-states mass, that of one band with both spins which would hold as many carriers as all their valleys do, is 29.2 mₑ. At the edge's own wavevector, the next band of its spin lies 0.07 eV higher. Among the states within 0.1 eV of the edge, that vertical distance falls to zero. The other spin's edge lies about 1.00 eV higher.", "Holes, whose edge lies at the zone-boundary point k = (0.5, 0.5, 0): 190 mₑ in all directions. Their density-of-states mass, that of one band with both spins which would hold as many carriers as all their valleys do, is 33.7 mₑ. At the edge's own wavevector, the next band of its spin lies 0.03 eV lower. Among the states within 0.1 eV of the edge, that vertical distance falls to zero. The other spin's edge lies about 2.52 eV lower.", "The gap of these bands, 1.77 eV, is well under HSE06's, 4.13, so their edges may be other states than the real ones, or have other shapes.", "The remaining notes are on the crystal's structure and ground state.", "The magnetic order is undecided, since the lowest states are too close to rank with confidence."], "on_the_method": {"known_error": "We have no test on magnets or on bands as narrow as its electrons' and holes', whose masses depend strongly on the functional, and whose real carriers often hop as small polarons."}}, "run_times": {"this_property": ["r²SCAN single point with band energies, 4 runs (12 atoms, 200 k-points, spin-polarised): from 26 s (bands at 38 k-points) to 75 s (bands at 320 k-points) on 16 vCPUs (Intel Xeon), summing to 3.5 min.", "BoltzTraP2, band interpolation and Boltzmann transport (12 atoms, 6 bands, 38 irreducible k-points): 5 s on 4 vCPUs (AMD EPYC).", "Together these used 57 vCPU-minutes."]}}